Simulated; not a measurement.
{"formula": "Si", "space_group": "Cmcm", "property": "phonon spectrum", "method": {"name": "harmonic phonons by finite displacements in r²SCAN", "program": "The DFT code for the forces and phonopy 4.13 for the interpolation, with our own scripts for the force constants and sums", "known_error": "In our tests of r²SCAN on insulators without moments, the highest optical frequency at Γ, without any longitudinal shift, was typically 1.3% from the measured one (91 crystals) and the entropy at 298 K 1.2% (62), with nine in ten within about 6 and 4%, but one soft polar mode was 30% too low."}, "notes": ["The force constants are from frozen waves at 6 distinct wavevectors, on a superlattice that is at least 7 Å across.", "On a superlattice under 10 Å across the displacements may be off by 5% or more, since it has few of the long waves on which they rest.", "The sums over the modes are given whether or not the crystal survives to each temperature, and leave out anharmonicity and thermal expansion.", "An element's Born charges are left out, though with three or more atoms in the cell they can raise longitudinal modes near Γ.", "An instability between the calculated wavevectors could be missed, as could a weak one to a uniform strain.", "The Debye temperature is that of a Debye spectrum with the same mean frequency, and can lie far from the usual one, which rests on the sound waves.", "The dispersion's lines are in the reciprocal axes of the conventional cell, and run from Γ up to the wave that doubles the primitive cell. A point with * is interpolated, which is least sure for the lowest branches, and can make a real mode imaginary. On a superlattice under 10 Å across, a low mode with * can be off by half or more, as one was in our test of HfVGe.", "Wavevectors q are in the reciprocal axes of the conventional cell. After ≡ comes the shortest equivalent one.", "The remaining notes are on the crystal's structure and ground state.", "A crystal with this formula and space group has been made, but this one began from another, predicted structure, and needn't have the same arrangement of atoms.", "The gap in r²SCAN is typically 20 to 30% too narrow, by our tests."], "caution": "The crystal's structure or ground state is in some doubt; see the notes after the results.", "values": {"has_imaginary_modes": false, "highest_frequency_cm-1": 529, "optical_frequencies_at_gamma_cm-1": [123, 130, 133, 134, 143, 145, 161, 168, 170, 191, 276, 298, 307, 318, 369, 377, 391, 420, 444, 460, 460, 466, 481, 482, 483, 485, 490, 495, 503, 510, 511, 516, 524], "frequencies_at_zone_boundary_cm-1": {"q = (1, 0, 0) ≡ (0, 1, 0)": [82, 86, 94, 102, 119, 123, 128, 140, 146, 147, 158, 179, 190, 208, 313, 335, 340, 348, 379, 394, 430, 456, 458, 462, 463, 473, 476, 481, 491, 492, 494, 498, 513, 515, 516, 520], "q = (0, 0, 1/2)": [90, 90, 99, 99, 128, 128, 142, 142, 156, 156, 177, 177, 216, 216, 321, 321, 323, 323, 388, 388, 434, 434, 464, 464, 466, 466, 473, 473, 482, 482, 504, 504, 507, 507, 528, 528], "q = (1, 0, 1/2) ≡ (0, 1, 1/2)": [96, 96, 99, 99, 121, 121, 143, 143, 143, 143, 202, 202, 225, 225, 270, 270, 368, 368, 382, 382, 430, 430, 463, 463, 466, 466, 484, 484, 488, 488, 496, 496, 504, 504, 528, 528], "q = (1/2, 1/2, 0)": [116, 126, 140, 152, 167, 174, 175, 186, 186, 188, 200, 209, 275, 311, 341, 343, 368, 379, 389, 390, 407, 416, 416, 421, 426, 436, 449, 455, 480, 483, 484, 488, 493, 493, 511, 513], "q = (1/2, 1/2, 1/2)": [141, 141, 155, 155, 163, 163, 186, 186, 193, 193, 205, 205, 310, 310, 329, 329, 353, 353, 391, 391, 410, 410, 416, 416, 431, 431, 457, 457, 476, 476, 481, 481, 485, 485, 518, 518]}, "dispersion_cm-1": {"(ζ, 0, 0)": {"ζ = 0": [0, 0, 0, 123, 130, 133, 134, 143, 145, 161, 168, 170, 191, 276, 298, 307, 318, 369, 377, 391, 420, 444, 460, 460, 466, 481, 482, 483, 485, 490, 495, 503, 510, 511, 516, 524], "ζ = 1/2*": [131, 134, 135, 136, 151, 176, 184, 184, 185, 198, 201, 211, 264, 326, 335, 343, 363, 387, 389, 392, 396, 414, 420, 423, 426, 437, 450, 455, 479, 484, 486, 486, 493, 494, 511, 513], "ζ = 1": [82, 86, 94, 102, 119, 123, 128, 140, 146, 147, 158, 179, 190, 208, 313, 335, 340, 348, 379, 394, 430, 456, 458, 462, 463, 473, 476, 481, 491, 492, 494, 498, 513, 515, 516, 520]}, "(0, ζ, 0)": {"ζ = 0": [0, 0, 0, 123, 130, 133, 134, 143, 145, 161, 168, 170, 191, 276, 298, 307, 318, 369, 377, 391, 420, 444, 460, 460, 466, 481, 482, 483, 485, 490, 495, 503, 510, 511, 516, 524], "ζ = 1/2*": [49, 50, 79, 119, 122, 123, 129, 137, 138, 146, 170, 188, 199, 227, 314, 316, 333, 360, 377, 393, 425, 449, 459, 460, 469, 471, 477, 488, 489, 491, 494, 499, 512, 513, 515, 523], "ζ = 1": [82, 86, 94, 102, 119, 123, 128, 140, 146, 147, 158, 179, 190, 208, 313, 335, 340, 348, 379, 394, 430, 456, 458, 462, 463, 473, 476, 481, 491, 492, 494, 498, 513, 515, 516, 520]}, "(0, 0, ζ)": {"ζ = 0": [0, 0, 0, 123, 130, 133, 134, 143, 145, 161, 168, 170, 191, 276, 298, 307, 318, 369, 377, 391, 420, 444, 460, 460, 466, 481, 482, 483, 485, 490, 495, 503, 510, 511, 516, 524], "ζ = 1/4*": [49, 55, 95, 118, 125, 130, 134, 140, 144, 154, 172, 178, 199, 261, 292, 305, 338, 351, 378, 394, 423, 442, 459, 462, 466, 475, 477, 478, 481, 491, 497, 505, 507, 512, 519, 528], "ζ = 1/2": [90, 90, 99, 99, 128, 128, 142, 142, 156, 156, 177, 177, 216, 216, 321, 321, 323, 323, 388, 388, 434, 434, 464, 464, 466, 466, 473, 473, 482, 482, 504, 504, 507, 507, 528, 528]}}, "density_of_states": {"bin_width_cm-1": 40, "percent_of_modes": [0, 1, 4, 13, 11, 6, 2, 5, 6, 7, 7, 16, 19, 2]}, "mean_frequency_cm-1": 333, "debye_temperature_of_the_mean_frequency_K": 640, "widest_gap_cm-1": 0, "zero_point_energy_meV_per_atom": 62.0, "vibrational_free_energy_meV_per_atom": {"50 K": 62, "100 K": 61, "200 K": 52, "298 K": 37, "600 K": -49, "1000 K": -219}, "vibrational_entropy_J_per_K_mol_atoms": {"50 K": 0.8, "100 K": 4.0, "200 K": 12.0, "298 K": 19.1, "600 K": 34.4, "1000 K": 46.7}, "isochoric_heat_capacity_J_per_K_mol_atoms": {"50 K": 2.3, "100 K": 7.4, "200 K": 15.7, "298 K": 19.8, "600 K": 23.4, "1000 K": 24.4}, "isochoric_specific_heat_at_298_K_J_per_g_K": 0.704, "mean_on_site_force_constant_N_per_m": {"Si": 219}, "rms_displacement_along_one_axis_at_298_K_Å": {"Si": 0.08}, "rms_displacement_along_one_axis_at_0_K_Å": {"Si": 0.049}, "rms_displacement_by_axis_at_298_K_Å": {"Si": {"a": 0.082, "b": 0.081, "c": 0.078}}}, "measured": ["Measured on Si (phase not stated): Debye temperature 645 K (low temperature limit).", "Measured on Si (phase not stated): Debye temperature 645 K (low-temperature value).", "Measured on Si (cubic, Fd-3m): Debye temperature 645 K (single crystal).", "Measured on Si (diamond, Fd-3m): heat capacity 20 J/(mol K) (300 K).", "Measured on Si (Fd-3m): heat capacity 20 J/(mol K) (300 K).", "Measured on Si (cubic, Fd-3m): heat capacity 20 J/(mol K) (single crystal).", "Measured on Si (diamond cubic, Fd-3m): highest zone-centre phonon 520 cm⁻¹ (single crystal, micro-Raman).", "Measured on Si (diamond cubic, Fd-3m): highest zone-centre phonon 520.4 cm⁻¹ (Raman spectroscopy).", "Measured on Si (Fd-3m): highest zone-centre phonon 521 cm⁻¹ (at room temperature, by Raman spectroscopy).", "Measured on Si (cubic, Fd-3m): standard entropy 19 J/(mol K).", "Measured on Si (Fd-3m): standard entropy 18.8 J/(mol K) (298.15 K, evaluated compilation)."], "structure": {"cell": {"a": 3.844, "b": 17.327, "c": 7.459}, "sites": [["Si", "4c", 0, 0.1985, 0.25], ["Si", "4c", 0, 0.7765, 0.25], ["Si", "8f", 0, 0.1312, 0.5205], ["Si", "8f", 0, 0.4428, 0.086]], "relaxed_in": "r²SCAN", "starting_structure": "a calculated one from the Open Quantum Materials Database"}, "ground_state": {"method": "r²SCAN", "program": "dft", "energy_above_hull_meV_per_atom": 48, "magnetic_order": "none"}, "notes_on_the_results": {"notes": ["The zone's boundary is listed only where a wave doubles the cell. The softest mode there moves the atoms mostly along a.", "The spectrum has no gap wider than 6 cm⁻¹.", "The remaining notes are on the crystal's structure and ground state.", "Another structure of this formula, a measured one (COD 4104917) in space group Fd-3m, lies 48 meV per atom below the crystal."]}, "run_times": {"this_property": ["r²SCAN single point, 50 runs: from 7 s (12 atoms, 128 k-points) to 51 s (24 atoms, 64 k-points) on 16 vCPUs, summing to 18 min.", "phonopy, phonon spectrum and thermal properties from given force constants (12 atoms): 2 s on 4 vCPUs (Intel Xeon).", "phonopy, phonon density of states from given force constants (12 atoms): 2 s on 4 vCPUs (Intel Xeon).", "phonopy, phonon dispersion from given force constants (12 atoms): 1 s on 4 vCPUs (Intel Xeon).", "Together these used 4.9 vCPU-hours."]}}